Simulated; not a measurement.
{"series": "Responses to fields and strains: Fluorite oxides with 4 Sc on cation sites and 2 anion vacancies, in a cell of 32 formula units, stress-free", "what_changes": "the host", "about": "These values are gathered from the members' own records, and the series may have further members that aren't given here. A pair of members is compared in the methods that have both. The methods disagree on it if two put it in opposite orders, each by more than any stated margin, and it's otherwise too close to tell if one is within that margin. Signs are counted likewise. A percentage is null where the mean size is within the margin. Agreement between methods doesn't show that they're right.", "quantities": [{"quantity": "the polar phase's mean static permittivity", "methods_and_checks": ["DFT, for one domain at 0 K, from structures that the learned potential PET-MAD proposed. Each functional has its own relaxations. Against measurements, the static permittivity of stress-free cells in r²SCAN+rVV10 had errors of −31 to +145% (8 values) in HfO2 and its alloys and −11 to +27% (6 values) in ZrO2 and its alloys."], "members": [{"member": "Hf0.5Zr0.5O2", "note": "In LDA the polar cell lies 30% of the way from the pure phase to the tetragonal phase, so its piezoelectric constants can be far from an undistorted one's.", "r²SCAN+rVV10": 28.8, "r²SCAN": 27.1, "PBEsol": 29.1, "LDA": 28.1, "HSE06": 25.4}, {"member": "HfO2", "r²SCAN+rVV10": 21.2, "r²SCAN": 21.8, "PBEsol": 22.5, "LDA": 21.5, "HSE06": 21.1}, {"member": "ZrO2", "note": "In r²SCAN+rVV10, r²SCAN, LDA and HSE06 the polar cell lies 25 to 38% of the way from the pure phase to the tetragonal phase, so its piezoelectric constants can be far from an undistorted one's.", "r²SCAN+rVV10": 32.4, "r²SCAN": 30.2, "PBEsol": 33.2, "LDA": 38.8, "HSE06": 28.6}, {"member": "Hf0.75Zr0.25O2", "note": "In LDA the polar cell lies 30% of the way from the pure phase to the tetragonal phase, so its piezoelectric constants can be far from an undistorted one's.", "r²SCAN+rVV10": 25.7, "r²SCAN": 25.6, "PBEsol": 26.9, "LDA": 26.6, "HSE06": 24.3}, {"member": "Hf0.25Zr0.75O2", "note": "In LDA and HSE06 the polar cell lies 25 to 34% of the way from the pure phase to the tetragonal phase, so its piezoelectric constants can be far from an undistorted one's.", "r²SCAN+rVV10": 30.6, "r²SCAN": 28.9, "PBEsol": 31.5, "LDA": 31.7, "HSE06": 27.3}], "agreement": {"all methods": {"on_each_member's_sign": {"agree": 5, "disagree": 0}, "on_each_pair's_order": {"agree": 10, "disagree": 0}}, "r²SCAN against r²SCAN+rVV10": {"on_each_member's_sign": {"agree": 5, "disagree": 0}, "on_each_pair's_order": {"agree": 10, "disagree": 0}, "mean_difference": -1.02, "mean_absolute_difference_as_percent_of_the_mean_size": 4.5, "mean_absolute_difference_in_changes_between_members_as_percent_of_their_mean_size": 26.4}, "PBEsol against r²SCAN+rVV10": {"on_each_member's_sign": {"agree": 5, "disagree": 0}, "on_each_pair's_order": {"agree": 10, "disagree": 0}, "mean_difference": 0.9, "mean_absolute_difference_as_percent_of_the_mean_size": 3.2, "mean_absolute_difference_in_changes_between_members_as_percent_of_their_mean_size": 8.8}, "LDA against r²SCAN+rVV10": {"on_each_member's_sign": {"agree": 5, "disagree": 0}, "on_each_pair's_order": {"agree": 10, "disagree": 0}, "mean_difference": 1.6, "mean_absolute_difference_as_percent_of_the_mean_size": 6.8, "mean_absolute_difference_in_changes_between_members_as_percent_of_their_mean_size": 54.9}, "HSE06 against r²SCAN+rVV10": {"on_each_member's_sign": {"agree": 5, "disagree": 0}, "on_each_pair's_order": {"agree": 10, "disagree": 0}, "mean_difference": -2.4, "mean_absolute_difference_as_percent_of_the_mean_size": 8.7, "mean_absolute_difference_in_changes_between_members_as_percent_of_their_mean_size": 34.4}}}, {"quantity": "the polar phase's e33, in C/m²", "methods_and_checks": ["DFT, for one domain at 0 K, from structures that the learned potential PET-MAD proposed. Each functional has its own relaxations. Signs are for an axis along the polarisation, as counted from the fluorite structure. This quantity wasn't checked against measurements in HfO2 or ZrO2."], "members": [{"member": "Hf0.5Zr0.5O2", "note": "In LDA the polar cell lies 30% of the way from the pure phase to the tetragonal phase, so its piezoelectric constants can be far from an undistorted one's.", "r²SCAN": -0.42, "PBEsol": -0.34, "LDA": -0.12, "HSE06": -0.46}, {"member": "HfO2", "r²SCAN": -0.87, "PBEsol": -0.9, "LDA": -1.0, "HSE06": -0.87}, {"member": "ZrO2", "note": "In r²SCAN+rVV10, r²SCAN, LDA and HSE06 the polar cell lies 25 to 38% of the way from the pure phase to the tetragonal phase, so its piezoelectric constants can be far from an undistorted one's.", "r²SCAN": -0.4, "PBEsol": -0.19, "LDA": 0.48}, {"member": "Hf0.75Zr0.25O2", "note": "In LDA the polar cell lies 30% of the way from the pure phase to the tetragonal phase, so its piezoelectric constants can be far from an undistorted one's.", "r²SCAN": -0.59, "PBEsol": -0.61, "LDA": -0.16}, {"member": "Hf0.25Zr0.75O2", "note": "In LDA and HSE06 the polar cell lies 25 to 34% of the way from the pure phase to the tetragonal phase, so its piezoelectric constants can be far from an undistorted one's.", "r²SCAN": -0.43, "PBEsol": -0.27, "LDA": 0.01, "HSE06": -0.37}]}, {"quantity": "the polar phase's d33 with its plane clamped, in pm/V", "methods_and_checks": ["DFT, for one domain at 0 K, from structures that the learned potential PET-MAD proposed. Each functional has its own relaxations. Signs are for an axis along the polarisation, as counted from the fluorite structure. This quantity wasn't checked against measurements in HfO2 or ZrO2."], "members": [{"member": "Hf0.5Zr0.5O2", "note": "In LDA the polar cell lies 30% of the way from the pure phase to the tetragonal phase, so its piezoelectric constants can be far from an undistorted one's.", "r²SCAN": -0.98, "PBEsol": -0.71, "LDA": -0.26, "HSE06": -1.09}, {"member": "HfO2", "r²SCAN": -2.18, "PBEsol": -2.37, "LDA": -2.51, "HSE06": -2.15}, {"member": "ZrO2", "note": "In r²SCAN+rVV10, r²SCAN, LDA and HSE06 the polar cell lies 25 to 38% of the way from the pure phase to the tetragonal phase, so its piezoelectric constants can be far from an undistorted one's.", "r²SCAN": -0.88, "PBEsol": -0.16, "LDA": 1.36, "HSE06": -0.61}, {"member": "Hf0.75Zr0.25O2", "note": "In LDA the polar cell lies 30% of the way from the pure phase to the tetragonal phase, so its piezoelectric constants can be far from an undistorted one's.", "r²SCAN": -1.39, "PBEsol": -1.45, "LDA": -0.36, "HSE06": -1.29}, {"member": "Hf0.25Zr0.75O2", "note": "In LDA and HSE06 the polar cell lies 25 to 34% of the way from the pure phase to the tetragonal phase, so its piezoelectric constants can be far from an undistorted one's.", "r²SCAN": -0.98, "PBEsol": -0.45, "LDA": 0.08, "HSE06": -0.83}]}, {"quantity": "the tetragonal phase's mean static permittivity", "methods_and_checks": ["DFT, for one domain at 0 K, from structures that the learned potential PET-MAD proposed. Each functional has its own relaxations. Against measurements, the static permittivity of stress-free cells in r²SCAN+rVV10 had errors of −31 to +145% (8 values) in HfO2 and its alloys and −11 to +27% (6 values) in ZrO2 and its alloys."], "members": [{"member": "Hf0.5Zr0.5O2", "note": "In r²SCAN the tetragonal cell has distorted with the cell's own period, and only 67% of the Hf and Zr that could have eight bonds keep them. That can halve its permittivity. The other methods are in a less distorted form.", "r²SCAN+rVV10": 41.0, "r²SCAN": 32.6, "PBEsol": 44.0, "LDA": 35.8, "HSE06": 47.8}, {"member": "HfO2", "note": "In every method the tetragonal cell has distorted with the cell's own period, and only 57 to 71% of the Hf and Zr that could have eight bonds keep them. That can halve its permittivity.", "r²SCAN+rVV10": 31.5, "r²SCAN": 39.4, "PBEsol": 33.2, "LDA": 31.5, "HSE06": 34.0}, {"member": "ZrO2", "r²SCAN+rVV10": 38.4, "r²SCAN": 41.6, "PBEsol": 41.2, "LDA": 35.0, "HSE06": 35.3}, {"member": "Hf0.75Zr0.25O2", "note": "In r²SCAN, PBEsol and HSE06 the tetragonal cell has distorted with the cell's own period, and only 67 to 76% of the Hf and Zr that could have eight bonds keep them. That can halve its permittivity. The other methods are in a less distorted form.", "r²SCAN+rVV10": 37.0, "r²SCAN": 35.5, "PBEsol": 38.9, "LDA": 38.7, "HSE06": 32.2}, {"member": "Hf0.25Zr0.75O2", "r²SCAN+rVV10": 38.9, "r²SCAN": 43.1, "PBEsol": 41.7, "LDA": 34.9, "HSE06": 39.6}], "agreement": {"margin": 0.4, "all methods": {"on_each_member's_sign": {"agree": 5, "disagree": 0}, "on_each_pair's_order": {"agree": 2, "disagree": 7, "too_close_to_tell": 1}}, "r²SCAN against r²SCAN+rVV10": {"on_each_member's_sign": {"agree": 5, "disagree": 0}, "on_each_pair's_order": {"agree": 5, "disagree": 5}, "mean_difference": 1.08, "mean_absolute_difference_as_percent_of_the_mean_size": 13.5, "mean_absolute_difference_in_changes_between_members_as_percent_of_their_mean_size": 183.3}, "PBEsol against r²SCAN+rVV10": {"on_each_member's_sign": {"agree": 5, "disagree": 0}, "on_each_pair's_order": {"agree": 10, "disagree": 0}, "mean_difference": 2.44, "mean_absolute_difference_as_percent_of_the_mean_size": 6.5, "mean_absolute_difference_in_changes_between_members_as_percent_of_their_mean_size": 16.7}, "LDA against r²SCAN+rVV10": {"on_each_member's_sign": {"agree": 5, "disagree": 0}, "on_each_pair's_order": {"agree": 6, "disagree": 3, "too_close_to_tell": 1}, "mean_difference": -2.18, "mean_absolute_difference_as_percent_of_the_mean_size": 7.7, "mean_absolute_difference_in_changes_between_members_as_percent_of_their_mean_size": 85.2}, "HSE06 against r²SCAN+rVV10": {"on_each_member's_sign": {"agree": 5, "disagree": 0}, "on_each_pair's_order": {"agree": 9, "disagree": 1}, "mean_difference": 0.42, "mean_absolute_difference_as_percent_of_the_mean_size": 9.6, "mean_absolute_difference_in_changes_between_members_as_percent_of_their_mean_size": 137.8}}}, {"quantity": "the monoclinic phase's mean static permittivity", "methods_and_checks": ["DFT, for one domain at 0 K, from structures that the learned potential PET-MAD proposed. Each functional has its own relaxations. Against measurements, the static permittivity of stress-free cells in r²SCAN+rVV10 had errors of −31 to +145% (8 values) in HfO2 and its alloys and −11 to +27% (6 values) in ZrO2 and its alloys."], "members": [{"member": "Hf0.5Zr0.5O2", "r²SCAN+rVV10": 17.8, "r²SCAN": 18.2, "PBEsol": 18.8, "LDA": 17.8, "HSE06": 17.6}, {"member": "HfO2", "r²SCAN+rVV10": 16.8, "r²SCAN": 17.2, "PBEsol": 17.8, "LDA": 16.9, "HSE06": 16.6}, {"member": "ZrO2", "r²SCAN+rVV10": 18.9, "r²SCAN": 19.4, "PBEsol": 19.9, "LDA": 18.7, "HSE06": 18.7}, {"member": "Hf0.75Zr0.25O2", "r²SCAN+rVV10": 17.3, "r²SCAN": 17.7, "PBEsol": 18.3, "LDA": 17.3, "HSE06": 17.1}, {"member": "Hf0.25Zr0.75O2", "r²SCAN+rVV10": 18.4, "r²SCAN": 18.8, "PBEsol": 19.3, "LDA": 18.2, "HSE06": 18.1}], "agreement": {"margin": 0.2, "all methods": {"on_each_member's_sign": {"agree": 5, "disagree": 0}, "on_each_pair's_order": {"agree": 10, "disagree": 0}}, "r²SCAN against r²SCAN+rVV10": {"on_each_member's_sign": {"agree": 5, "disagree": 0}, "on_each_pair's_order": {"agree": 10, "disagree": 0}, "mean_difference": 0.42, "mean_absolute_difference_as_percent_of_the_mean_size": 2.4, "mean_absolute_difference_in_changes_between_members_as_percent_of_their_mean_size": 3.8}, "PBEsol against r²SCAN+rVV10": {"on_each_member's_sign": {"agree": 5, "disagree": 0}, "on_each_pair's_order": {"agree": 10, "disagree": 0}, "mean_difference": 0.98, "mean_absolute_difference_as_percent_of_the_mean_size": 5.5, "mean_absolute_difference_in_changes_between_members_as_percent_of_their_mean_size": 3.8}, "LDA against r²SCAN+rVV10": {"on_each_member's_sign": {"agree": 5, "disagree": 0}, "on_each_pair's_order": {"agree": 10, "disagree": 0}, "mean_difference": -0.06, "mean_absolute_difference_as_percent_of_the_mean_size": 0.6, "mean_absolute_difference_in_changes_between_members_as_percent_of_their_mean_size": 15.1}, "HSE06 against r²SCAN+rVV10": {"on_each_member's_sign": {"agree": 5, "disagree": 0}, "on_each_pair's_order": {"agree": 10, "disagree": 0}, "mean_difference": -0.22, "mean_absolute_difference_as_percent_of_the_mean_size": 1.2, "mean_absolute_difference_in_changes_between_members_as_percent_of_their_mean_size": 3.8}}}]}